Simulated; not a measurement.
{"formula": "Ni2Ge3O8", "space_group": "C2/m", "property": "magnetic ordering temperature, exchange couplings and magnons", "method": {"name": "r²SCAN+U (U = 2.4 eV on Ni) fit to collinear orders' energies, with a classical Monte Carlo", "program": "The DFT code and UppASD 6.0.2", "known_error": "On oxides and fluorides with a U it was mostly too low, and came within a quarter of the measured ordering temperature for 7 of 9 in our first test but only 1 of 11 in a second, where it gave 0.1 to 2 times the measured one, and it was far too high for a ferromagnetic iodide."}, "notes": ["The couplings are from the energies of collinear orders, with the relaxed crystal held. 19 runs were made, in cells of up to 26 atoms. The k-meshes have 32 to 64 points.", "The magnons are from linear spin-wave theory without anisotropy.", "The Curie–Weiss temperature is much rougher than an ordering temperature, and can have the wrong sign where couplings compete.", "A coupling's neighbours are the number of such pairs that an atom of its first site has, on average.", "With the same couplings, quantum spins S would have mean-field and Curie–Weiss temperatures (S + 1)/S times as large as these classical ones.", "With a U the couplings and magnons may still be too strong. Classical spins order too low, which can hide that in the temperature.", "The remaining notes are on the crystal's structure and ground state.", "In our tests on oxides of divalent Mn or Ni, the gap in r²SCAN with a U was mostly too narrow, by up to 1.8 eV.", "r²SCAN+U can choose the wrong magnetic order, or give one to a crystal that really has none."], "structure": {"cell": {"a": 9.603, "b": 5.705, "c": 4.893, "beta": 97.6}, "sites": [["Ni", "4i", 0.2898, 0, 0.9388], ["Ge", "2a", 0, 0, 0], ["Ge", "4h", 0, 0.2592, 0.5], ["O", "4i", 0.1002, 0, 0.3523], ["O", "4i", 0.3939, 0, 0.6176], ["O", "8j", 0.1152, 0.2269, 0.853]], "relaxed_in": "r²SCAN+U (U = 2.4 eV on Ni)", "starting_structure": "a calculated one from the Alexandria database"}, "values": {"neel_temperature_K": 9.4, "mean_field_temperature_K": 20, "curie_weiss_temperature_K": 2.9, "model_keeps_the_order": true, "magnon_bandwidth_meV": 9.4, "fastest_magnon_speed_km_per_s": 2.0, "slowest_magnon_speed_km_per_s": 0.31, "mean_spins_with_what_they_induce_μB": {"Ni": 2.0}, "chief_couplings": [{"pair": "Ni–Ni", "distance_Å": 3.03, "neighbours": 2, "spins": "parallel", "J_meV": 1.76}, {"pair": "Ni–Ni", "distance_Å": 4.0, "neighbours": 1, "spins": "opposed", "J_meV": -0.03}, {"pair": "Ni–Ni", "distance_Å": 4.89, "neighbours": 2, "spins": "parallel", "J_meV": 0.08}, {"pair": "Ni–Ni", "distance_Å": 5.58, "neighbours": 4, "spins": "opposed", "J_meV": 0.04}, {"pair": "Ni–Ni", "distance_Å": 5.68, "neighbours": 1, "spins": "opposed", "J_meV": -0.29}, {"pair": "Ni–Ni", "distance_Å": 5.7, "neighbours": 2, "spins": "parallel", "J_meV": -0.39}, {"pair": "Ni–Ni", "distance_Å": 6.27, "neighbours": 1, "spins": "opposed", "J_meV": -1.93}, {"pair": "Ni–Ni", "distance_Å": 6.56, "neighbours": 1, "spins": "opposed", "J_meV": -0.04}, {"pair": "Ni–Ni", "distance_Å": 6.99, "neighbours": 4, "spins": "opposed", "J_meV": -0.01}]}, "ground_state": {"method": "r²SCAN+U", "program": "dft", "energy_above_hull_meV_per_atom": 78, "magnetic_order": "antiferromagnetic"}, "notes_on_the_results": {"notes": ["They are fitted to E = −Σ J e·e over pairs of unit vectors, so a positive J favours parallel spins. There are 10 couplings, out to 7.0 Å, which take in those of longer bonds. Of the couplings, 1 is too small to tell from none, and taken as none. The fit has no separate term for 2 bonds within that reach. The fit misses the energies by 0.01 meV per spin, where those energies span 5.8 meV per spin.", "All of one atom's couplings add up to: Ni +5.06 meV. In such a sum each counts as positive where it favours this order. In the model, parallel spins lie 2.2 meV per spin above this order, with the structure held.", "In the model this order is stable against every small turn, so no spiral, canting or other order lies lower."]}, "run_times": {"this_property": ["r²SCAN+U single point, 13 runs (spin-polarised): from 14 s (26 atoms, 36 k-points) to 89 s (26 atoms, 32 k-points) on 4 vCPUs, summing to 8.0 min.", "r²SCAN+U single point, 6 runs (26 atoms, spin-polarised): from 7 s (32 k-points) to 12 s (36 k-points) on 16 vCPUs (AMD EPYC), summing to 60 s.", "UppASD, classical Heisenberg Monte Carlo temperature scan with the model's ground state and spin waves (4 spins and 36 couplings per cell, supercells of some thousands of spins): 29 s on 16 vCPUs (AMD EPYC).", "Together these used 56 vCPU-minutes."]}}